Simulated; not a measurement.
{"formula": "CaLaAgSi3", "space_group": "Fmmm", "property": "optical response and colour of a metal", "method": {"name": "r²SCAN", "program": "dft", "known_error": "In our tests on 21 metals, its reflectance near 633 nm missed the measured one by 4 percentage points in the median, but by 19 to 28 in copper, TiN and AuAl₂, and in an earlier test by 38 in VN."}, "notes": ["The spectrum is that of independent particles, without local fields or spin–orbit coupling. The free electrons' damping isn't calculated, but taken as 0.1 eV. The transitions between bands are smeared by 0.1 eV, and their lifetimes, which would smooth peaks and dips, are left out.", "A reflectance is a flat surface's at normal incidence, and the colour is that of its mirror reflection in daylight. They and ε are means over polarisations. The film is free-standing and has that mean ε, and the sunlight is AM1.5G. The sphere is far smaller than the wavelength, and a value for a range is a mean over photon energy. The dip is the lowest clear local minimum from 390 to 750 nm, and its place is only rough.", "r²SCAN misplaces the f levels of La, so the transitions from or to them are unreliable.", "The lowest plasmon is taken as the first energy at which ε₁ rises through zero with an ε₂ under 2, or under 5 if that zero is sharp. The strongest peak of energy loss can lie far higher. Over 8 eV ε₁ often grazes zero, so the plasmon can be many eV wide, and another zero could have counted. Its energy hasn't been tested against measurement."], "values": {"unscreened_plasma_energy_of_free_electrons_eV": 2.7, "least_unscreened_plasma_energy_over_polarisations_eV": 2.1, "polarisation_of_plasmon_and_onset": "along a", "lowest_plasmon_eV": 13.5, "interband_onset_eV": null, "reflectance_percent": {"450 nm": 42, "550 nm": 47, "633 nm": 41, "650 nm": 40}, "permittivity_at_633_nm": {"ε1": 11, "ε2": 13}, "dip_in_reflectance": {"wavelength_nm": 670, "reflectance_percent": 40}, "interband_ε2": {"0.5 eV": 18, "0.75 eV": 19, "1 eV": 16, "1.25 eV": 15, "1.5 eV": 15, "2 eV": 14, "3 eV": 16, "5 eV": 8.7}, "colour_CIELAB": {"L*": 73, "a*": -4, "b*": 3, "C*": 5}, "sunlight_absorbed_by_an_opaque_piece_percent": 55, "daylight_through_a_10_nm_film_percent": 26, "width_of_hyperbolic_range_eV": 0.0, "absorption_of_a_small_sphere_in_water_um2_per_um3": {"400 to 700 nm": 12, "700 to 1350 nm": 6.2}, "mean_interband_ε2_from_800_to_2500_nm": 17}, "structure": {"cell": {"a": 8.412, "b": 8.799, "c": 14.376}, "sites": [["Ca", "8h", 0, 0.2452, 0], ["La", "8f", 0.25, 0.25, 0.25], ["Ag", "8i", 0, 0, 0.3385], ["Si", "8i", 0, 0, 0.1644], ["Si", "16n", 0.2431, 0, 0.0817]], "relaxed_in": "r²SCAN", "starting_structure": "a calculated one from the Open Quantum Materials Database"}, "ground_state": {"method": "r²SCAN", "program": "dft", "energy_above_hull_meV_per_atom": 37, "magnetic_order": "none"}, "notes_on_the_results": {"notes": ["The free electrons' plasma energy is 2.70 eV (3.3 along a, 2.1 along b and 2.5 along c). The plasmon is given for light polarised along a, where the crystal conducts best. That polarisation's ε₁ first rises through zero at 0.65 eV, but with an ε₂ of 21 that is too damped to count as a plasmon. The lowest zero that is sharp, or has little loss, is the plasmon at 13.50 eV.", "Up to 8 eV, the mean ε₂ of the transitions between bands has local peaks of 19 at 2.2 eV and 16 at 3.2 eV. For light polarised along a, the ε₂ of the transitions between bands is already over 1 at 0.3 eV, the lowest energy that is looked at, so no onset is given. A clear window, in which it stays under 1 just above the plasmon, is looked for only where the plasmon lies under 5 eV.", "At 633 nm, by axis, ε is 15 + 17i along a, 4.8 + 7.3i along b and 15 + 16i along c. Depending on the polarisation, it reflects 47% along a, 30% along b and 45% along c, a contrast of 16 points by the unrounded values.", "Between 0.5 and 5 eV, a small sphere of it in water absorbs with its most prominent peak at 1.76 eV, where its cross-section for each volume is 9.8 μm² per μm³ and ε is 0.93 + 8.8i for the polarisation that absorbs most. By 5 eV that cross-section has risen further, to 58. The sphere's plasmon needs ε₁ near −3.5 and a small ε₂.", "From 3.26 eV to 5.35 eV, ε₁ is negative for one polarisation and positive for another, and that is the widest of several such stretches. But to count as hyperbolic it has to be larger in size than ε₂ in both, and no such range is 0.05 eV wide. Within that stretch it comes nearest at 3.76 eV, where ε is −3.3 + 11i along a, 3.2 + 9.6i along b and −4.7 + 12i along c.", "The remaining notes are on the crystal's structure and ground state.", "The crystal lies 37 meV per atom above another structure of this formula, one from OQMD in space group Fmmm too but with its atoms arranged differently."]}, "run_times": {"this_property": ["r²SCAN single point with independent-particle optics (12 atoms, 243 k-points, 163 bands, k·p interpolation between the k-points): 1.9 min on 4 vCPUs (AMD EPYC)."]}}